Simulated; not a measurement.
{"formula": "MnPt12Zn3", "space_group": "P4/mmm", "property": "electric field gradients and quadrupole couplings", "method": {"name": "r²SCAN", "program": "dft", "known_error": "These runs use the DFT code's usual PAW data, as the ground state did."}, "notes": ["The gradients are for atoms at rest. Vzz is the tensor's principal value of largest size. A coupling is the size of eQVzz/h, for the isotope's tabulated quadrupole moment Q (Stone, IAEA, INDC(NDS)-0833, 2021). A site's number counts its element's sites in the structure's order.", "Spin–orbit coupling is left out, which can move the gradients at and beside Pt. In our tests it moved some heavy elements' by next to nothing, and Bi's in Bi₂Se₃ by over half.", "The gradients are those of the magnetic state, whose order, uneven filling of the orbitals or slight distortion can give a site a gradient or an asymmetry that the structure's symmetry forbids. Where it makes a site's atoms differ, the largest is given. An NQR line leaves out the hyperfine field of that order, which would split it.", "The remaining notes are on the crystal's structure and ground state.", "r²SCAN can give a metal moments that are too large, or that the real one lacks, and can choose the wrong order."], "caution": "Some of these results are doubtful; see the notes after them.", "structure": {"cell": {"a": 3.9, "c": 15.574}, "sites": [["Mn", "1a", 0, 0, 0], ["Pt", "1c", 0.5, 0.5, 0], ["Pt", "1d", 0.5, 0.5, 0.5], ["Pt", "2h", 0.5, 0.5, 0.25], ["Pt", "4i", 0, 0.5, 0.1253], ["Pt", "4i", 0, 0.5, 0.3751], ["Zn", "1b", 0, 0, 0.5], ["Zn", "2g", 0, 0, 0.2513]], "relaxed_in": "r²SCAN", "starting_structure": "a calculated one from the Alexandria database"}, "values": {"sites": {"Mn": {"Vzz_1e21_V_per_m2": -0.4, "asymmetry": 0.0, "isotope": "55Mn", "quadrupole_coupling_size_MHz": 3.16, "highest_NQR_line_MHz": 0.949}, "Pt1": {"Vzz_1e21_V_per_m2": -7.02, "asymmetry": 0.0, "Vzz_axis": "along c"}, "Pt2": {"Vzz_1e21_V_per_m2": -8.3, "asymmetry": 0.0, "Vzz_axis": "along c"}, "Pt3": {"Vzz_1e21_V_per_m2": -7.07, "asymmetry": 0.0, "Vzz_axis": "along c"}, "Pt4": {"Vzz_1e21_V_per_m2": -7.18, "asymmetry": 0.12, "Vzz_axis": "at right angles to c"}, "Pt5": {"Vzz_1e21_V_per_m2": -7.56, "asymmetry": 0.07, "Vzz_axis": "at right angles to c"}, "Zn1": {"Vzz_1e21_V_per_m2": -0.05, "asymmetry": 0.0, "isotope": "67Zn", "quadrupole_coupling_size_MHz": 0.152, "highest_NQR_line_MHz": 0.045}, "Zn2": {"Vzz_1e21_V_per_m2": 0.04, "asymmetry": 0.0, "isotope": "67Zn", "quadrupole_coupling_size_MHz": 0.121, "highest_NQR_line_MHz": 0.036}}}, "ground_state": {"method": "r²SCAN", "program": "dft", "energy_above_hull_meV_per_atom": 0, "magnetic_order": "ferromagnetic", "kind_of_order_is_decided_in_this_method": false}, "notes_on_the_results": {"notes": ["At Pt2, a coarser mesh of k-points changes the gradient by 7%.", "By Löwdin's projections in the DFT code, Pt2's d orbitals hold 9.05 electrons, and dxy + dx²−y² − (dxz + dyz)/2 − dz² is +0.11, with z along the axis of Vzz; Pt4's d orbitals hold 9.03 electrons, and dxy + dx²−y² − (dxz + dyz)/2 − dz² is +0.09, with z along the axis of Vzz; Pt5's d orbitals hold 9.05 electrons, and dxy + dx²−y² − (dxz + dyz)/2 − dz² is +0.12, with z along the axis of Vzz. These counts move charge from anions to cations, so they compare only between sites with like neighbours, and to about 0.03 electron. A positive imbalance makes Vzz more positive, but uneven p orbitals, which aren't counted, often outweigh it.", "The gradient at Pt1, Pt2, Pt3, Pt4 and Pt5 is what is left of large parts that cancel.", "At Mn, Zn1 and Zn2, a coarser mesh of k-points may change the gradient by up to a quarter, or by 0.04 × 10²¹ V/m² where it is small.", "We haven't compared a gradient at Pt1, Pt2, Pt3, Pt4 and Pt5 with measurement, so the known error doesn't cover it.", "The remaining notes are on the crystal's structure and ground state.", "The magnetic order is undecided, since the lowest states are too close to rank with confidence."]}, "run_times": {"this_property": ["r²SCAN single point with electric field gradients (16 atoms, 768 k-points, spin-polarised): 2.7 min on 16 vCPUs (Intel Xeon).", "r²SCAN single point with electric field gradients on a coarser k-mesh as a check (16 atoms, 392 k-points, spin-polarised): 2.1 min on 4 vCPUs (Intel Xeon).", "r²SCAN single point (16 atoms, 1,152 k-points, spin-polarised): 2.5 min on 16 vCPUs (AMD EPYC).", "Together these used 90 vCPU-minutes."]}}